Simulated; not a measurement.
{"formula": "K4InBr4Cl", "space_group": "I4/m", "property": "refractive index and optical absorption", "method": {"name": "r²SCAN+rVV10 by independent particles, moved to HSE06's gap, without excitons, local fields, phonons or spin–orbit coupling", "program": "dft", "known_error": "In our tests on 54 crystals with direct gaps over 1.2 eV, it missed the refractive index measured below the gap by 3% on average, while Abbe numbers were about a quarter too high, and absorption near the edge was often only half the measured."}, "notes": ["The onsets share the error of HSE06's gap. In our tests on 31 oxides and halides of Zn, Cd, Ga, In, Ge, Sn or Sb, HSE06's gap was nearly always narrower than the measured one, by 0.55 eV on average.", "Coordinates of k are in the reciprocal axes of the conventional cell.", "The remaining notes are on the crystal's structure and ground state.", "The gap of a halide in r²SCAN+rVV10 is typically 25 to 35% too narrow, by our tests."], "structure": {"cell": {"a": 10.257, "c": 6.495}, "sites": [["K", "8h", 0.2092, 0.4012, 0], ["In", "2a", 0, 0, 0], ["Br", "8h", 0.0976, 0.6972, 0], ["Cl", "2b", 0, 0, 0.5]], "relaxed_in": "r²SCAN+rVV10", "starting_structure": "a calculated one, made by putting other elements into a structure from the Materials Project or the Crystallography Open Database and relaxing it with the learned potential PET-OMat"}, "values": {"refractive_index_at_long_wavelengths": 1.76, "electronic_permittivity": 3.09, "refractive_index_at_589_nm": 1.81, "refractive_index_at_589_nm_by_polarisation": {"across c": 1.81, "along c": 1.82}, "birefringence_at_long_wavelengths": 0.004, "birefringence_at_589_nm": 0.006, "abbe_number": 18, "onset_of_direct_absorption_at_1_per_μm_eV": 3.88, "onset_above_band_gap_eV": 0.02, "onset_of_direct_absorption_at_10_per_μm_eV": 3.88, "direct_absorption_at_589_nm_per_μm": 0, "efficiency_of_an_ideal_solar_cell_0.5_μm_thick_by_direct_absorption_percent": 0.1}, "ground_state": {"method": "r²SCAN+rVV10", "program": "dft", "energy_above_hull_meV_per_atom": 24, "magnetic_order": "none"}, "notes_on_the_results": {"notes": ["Every transition is moved up by 0.52 eV, which makes the least direct gap 3.88 eV, as in HSE06. That is also its band gap, to within 0.02 eV.", "The transition across r²SCAN+rVV10's least direct gap, at the zone-boundary point k = (0.5, 0.5, 0.5), is allowed: its Kane energy 2|p|²/m is 2.44 eV, as a mean over polarisations (0.00 across c and 7.3 along c).", "Some polarisation reaches 1 per μm at 3.88 eV, and at 4.44 eV all of them do, a spread of 0.56 eV. By axis, it is first reached at 4.44 eV across c and 3.88 eV along c.", "Up to 11 eV, the mean ε₂, smoothed by 0.1 eV, has peaks of 1.6 at 4.0 eV, 2.6 at 4.9 eV, 4.2 at 6.6 eV and 3.5 at 9.0 eV."]}, "run_times": {"this_property": ["HSE06 single point with band energies (10 atoms, 3×3×3 k-mesh, bands at 3 k-points): 19 s on 16 vCPUs (Intel Xeon).", "r²SCAN+rVV10 single point with independent-particle optics (10 atoms, 45 k-points, 101 bands, k·p interpolation between the k-points): 49 s on 4 vCPUs (Intel Xeon).", "r²SCAN+rVV10 single point with independent-particle optics (10 atoms, 45 k-points, 1 k-point for the optics, 24 empty bands): 41 s on 4 vCPUs (Intel Xeon).", "Together these used 11 vCPU-minutes."]}}